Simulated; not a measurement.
{"material": "amorphous Ta₅₀Cu₅₀", "nominal_atomic_percent": {"Cu": 50, "Ta": 50}, "how_its_cells_were_made": "The learned potential PET-MAD-S 1.6 cooled 6 melts of about 100 atoms (starting temperature 2200 to 2400 K) at 17 to 19 K/ps, with its pressure corrected to DFT's, to 45% of their starting temperature, and then to 300 K in a few ps. VASP, in r²SCAN at one k-point, without spin, then relaxed each glass's atoms and volume at 0 K. So fast a quench leaves more disorder than a real glass has, and the composition may really crystallise or unmix.", "cells": 6, "density": {"method": "The volume that VASP's r²SCAN gave after the learned potential's quench.", "known_error": "Against 31 measured amorphous metals it was 3% high on average, and its root-mean-square error in a change was 9%.", "g_per_cm3": 13.5}, "resistivity": {"method": "Calculated by the Kubo–Greenwood formula, in r²SCAN without spin, by our plane-wave PAW DFT code, at 500 eV on a shifted 3×3×3 mesh. The formula's delta function is broadened to a half-width of 0.1 eV at 1/e of its height. The cells' conductivities are averaged over the axes and then over the cells. The structure is VASP's relaxed one, with no thermal motion, so the temperature enters only by the Fermi function. Spin–orbit coupling, localisation beyond the cell, and a real sample's impurities, voids and surfaces are left out.", "known_error": "It narrowly missed our bar on 93 measured amorphous metals with under 40% of Mn, Fe and Co. It was about 10% low on average, and the root-mean-square error of the logarithm was 26% (32% among films), against 53% for one constant. By a split made afterwards, the 71 that are based on transition metals give 21% against 28%, with 83% of clearly different pairs in the right order, where our bar is 85%. All ten that measure over 300 µΩ cm came out at 0.4 to 0.7 of that. Only one of the 93 held nitrogen, and none was a boride or phosphide of an early transition metal.", "numerical_tests": "In tests on other cells, a 4×4×4 mesh moved seven resistivities by −2 to +7%. In PBEsol, 200 atoms moved three glasses' by about 1%, and raised a better conductor's by 19%. Our own sum on VASP's matrix elements agreed within 3% in three cells, in r²SCAN and PBEsol.", "cautions": ["Some of these results are doubtful; see the notes after them."], "at_300_k_microohm_cm": 155.0, "its_standard_error_over_the_cells": 4.0, "by_cell_microohm_cm": {"1": 150.0, "2": 161.0, "3": 146.0, "4": 145.0, "5": 166.0, "6": 162.0}, "at_other_broadenings_microohm_cm": {"0.05 eV": 161.0, "0.2 eV": 150.0, "0.4 eV": 147.0}, "notes_on_the_results": {"cautions": ["In cell 4, Bragg reflections are stronger than in most of our glasses, and such partial order can lower the resistivity.", "In cells 5 and 6, the program found no broadening at which the conductivity is level at 300 K.", "Among the checked alloys that were calculated at 100 to 200 µΩ cm, one constant did as well as this method (22%), so a small difference from another such alloy may not be real."]}}, "thermal_conductivity": {"method": "The electrons' part is from the same Kubo–Greenwood sums, in r²SCAN without spin, by our plane-wave PAW DFT code. The vibrations' part is by the harmonic theory of Allen and Feldman, in r²SCAN without spin, by our plane-wave PAW DFT code. That relaxed the atoms of cells 1 and 2 again, and found the force constants by perturbation theory, at 500 eV and Γ with the levels smeared by 0.2 eV. They were interpolated to 4×4×4 wavevectors, and the theory's delta function was given a standard deviation of 0.46 to 0.47 meV. The structure is frozen at every temperature. Anharmonicity and the long free paths of sound waves are left out.", "known_error": "It failed our check on 17 totals from laboratories, with a root-mean-square error of the logarithm of 44%, against 42% for a guess from one resistivity for all. Without one paper's three Fe–Sn films, whose values are indirect, those are 27 and 39%. By a split made afterwards, the seven non-magnetic ones, all bulk glasses of Zr or Pd, give 9 and 15%, but are too few to judge by. The electrons' part has the resistivity's error. In five non-magnetic glasses the vibrations' part was 0.4 to 0.8 of what the measured total leaves after the Wiedemann–Franz law. Only room temperature was compared.", "total_at_300_k_w_per_m_k": 5.32, "electrons_part_at_300_k_w_per_m_k": 4.76, "their_lorenz_number_v2_per_k2": 2.46e-08, "vibrations_part_at_300_k_w_per_m_k": 0.55, "total_by_temperature_w_per_m_k": {"100 K": 2.03, "150 K": 2.89, "200 K": 3.71, "250 K": 4.51, "300 K": 5.32, "400 K": 6.93, "500 K": 8.55, "600 K": 10.2}}, "thermopower": {"method": "The same Kubo–Greenwood sums, in r²SCAN without spin, by our plane-wave PAW DFT code.", "known_error": "It isn't converged in the mesh or the broadening, and halving or doubling that flipped its sign in about a third of 270 alloys. In three papers' nine glasses, eight of them based on Ca or Ga, its sign was right, and its root-mean-square error was 4 µV/K, against 6 for guessing zero. It didn't follow their changes with composition.", "at_300_k_microvolt_per_k": 1.0, "its_standard_error_over_the_cells": 1.0, "at_other_broadenings_microvolt_per_k": {"0.05 eV": 0.1, "0.2 eV": 0.7}}, "density_of_states": {"method": "Our sums over the same levels, in r²SCAN without spin, by our plane-wave PAW DFT code, each broadened by exp(−x²/s²) with s = 0.15 eV, and counting both spins.", "known_error": "It wasn't checked against measurements. A measured Sommerfeld coefficient is larger than the bare one, by the electrons' coupling to vibrations and spins.", "at_the_fermi_level_per_ev_and_atom": 0.66, "bare_sommerfeld_coefficient_mj_per_k2_and_mole_of_atoms": 1.5, "by_depth_below_the_fermi_level_per_ev_and_atom": {"0.5 eV": 0.8, "1 eV": 0.88, "1.5 eV": 0.9, "2 eV": 0.93, "2.5 eV": 1.59, "3 eV": 2.14, "3.5 eV": 2.19, "4 eV": 2.23, "4.5 eV": 1.48, "5 eV": 1.2, "5.5 eV": 0.45, "6 eV": 0.23, "6.5 eV": 0.19, "7 eV": 0.14, "7.5 eV": 0.1, "8 eV": 0.09}}, "thermodynamics": {"method": "Our harmonic sums over the modes of cells 1 and 2, in r²SCAN without spin, by our plane-wave PAW DFT code, at constant volume and with no part for electrons or spins.", "known_error": "They weren't checked against measurements. They leave out anharmonicity, expansion, the glass transition and the configurational entropy.", "heat_capacity_j_per_g_k": {"100 K": 0.142, "150 K": 0.171, "200 K": 0.184, "250 K": 0.191, "300 K": 0.195, "400 K": 0.199, "500 K": 0.201, "600 K": 0.202}, "vibrational_entropy_at_300_k_j_per_k_and_mole_of_atoms": 37.3, "zero_point_energy_mev_per_atom": 27.0}, "run_times": ["r²SCAN ground state and Kubo–Greenwood sums in our DFT code, 6 runs (100 atoms): 332 to 378 s each on 16 vCPUs (AMD EPYC).", "r²SCAN relaxation, perturbation theory and Allen–Feldman sums in our DFT code, 2 runs (100 atoms): 1,052 to 1,099 s each on 16 vCPUs (AMD EPYC)."]}